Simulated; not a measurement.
{"formula": "LaCuGa11", "space_group": "C2/m", "property": "Bader charges", "method": {"name": "r²SCAN, with Bader's analysis of the density", "program": "our DFT code", "known_error": "In our tests on over 100 crystals, our DFT code's and VASP's mean charges of an element differed by 0.01 e in the median, and by about 0.3 e at most, in perchlorates, where our DFT code's match a calculation with all the electrons."}, "notes": ["Sites are numbered by element in the order of the structure's list, and are given only where an element's atoms differ by 0.05 e or more.", "A Bader charge is not an oxidation state: in a salt it's usually smaller, and in an alloy it also counts how the atoms share the space.", "Our own script averages the atoms' charges, and gives any maximum of the density on a bond between two like atoms of a non-metal or metalloid to those atoms.", "Electrons between the atoms, as in an electride, count as an atom's unless the density has a maximum there."], "structure": {"cell": {"a": 5.235, "b": 12.2, "c": 7.726, "beta": 105.99}, "sites": [["La", "2a", 0, 0, 0], ["Cu", "2d", 0, 0.5, 0.5], ["Ga", "2c", 0, 0, 0.5], ["Ga", "4e", 0.25, 0.25, 0], ["Ga", "8j", 0.1207, 0.3902, 0.2368], ["Ga", "8j", 0.2085, 0.1742, 0.3671]], "relaxed_in": "r²SCAN", "starting_structure": "a calculated one from the Alexandria database"}, "values": {"mean_charges_e": {"La": 1.47, "Cu": -0.23, "Ga": -0.11}, "charges_of_unlike_sites_e": {"Ga1": -0.12, "Ga2": -0.15, "Ga3": -0.17, "Ga4": -0.03}, "mean_basin_volumes_Å3": {"La": 23.6, "Cu": 14.0, "Ga": 18.1}}, "ground_state": {"method": "r²SCAN", "program": "our DFT code", "energy_above_hull_meV_per_atom": 148, "magnetic_order": "none"}, "run_times": {"this_property": ["Our DFT code, r²SCAN single point with Bader charges (13 atoms, 375 k-points): 14 s on 16 vCPUs (AMD EPYC)."]}}